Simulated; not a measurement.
{"formula": "Cd8Te7Se", "space_group": "F-43m", "property": "second-order optical susceptibility", "method": {"name": "r²SCAN perturbation theory to third order, for the electrons at low frequency with the ions held, on the structure from r²SCAN+rVV10", "program": "The DFT code, with our own scripts for the figures over directions", "known_error": "In our tests on CdTe, ZnGeP₂, GaAs and ZnO, whose gaps in r²SCAN are under 1.5 eV, the largest entries were 1.2, 1.2, 1.35 and 3.2 times those measured with infrared light (ZnO's by Zu et al., arXiv:2304.14532), and a smaller entry was far rougher."}, "notes": ["The response has local fields but no excitons, and keeps r²SCAN's own gap, which is about 1.0 eV on its k-mesh, though a mesh can miss the band edges.", "d is half of χ⁽²⁾, in Voigt's notation with x, y and z along a, b and c. Symmetry, and Kleinman's at low frequency, gives the entries that aren't listed, and all change sign in the inverted crystal.", "A powder's d is Kurtz and Perry's root mean square over orientations, which ignores phase matching. The largest d is a size, without its sign.", "A direction in square brackets is a lattice vector's.", "The values leave out spin–orbit coupling.", "The remaining notes are on the crystal's structure and ground state.", "Without spin–orbit coupling, a narrow gap in r²SCAN+rVV10 of a compound of Sb, Te, Hg or Tl can be too wide as well as too narrow.", "With spin–orbit coupling a gap in r²SCAN+rVV10 is usually too narrow, so it needn't be nearer the real one than the gap without."], "caution": "The crystal's structure or ground state is in some doubt; see the notes after the results.", "values": {"powder_d_pm_per_V": 55.3, "largest_d_with_pump_and_harmonic_polarised_alike_pm_per_V": 75.5, "light_polarised_for_that_d": "along [111]", "d_pm_per_V": {"d14": -65.4}, "refractive_index": 2.725, "miller_ratio_pm_per_V": 0.209}, "structure": {"cell": {"a": 12.931}, "sites": [["Cd", "16e", 0.1254, 0.1254, 0.1254], ["Cd", "16e", 0.6201, 0.6201, 0.6201], ["Te", "4a", 0, 0, 0], ["Te", "24g", 0.5011, 0.25, 0.25], ["Se", "4b", 0.5, 0.5, 0.5]], "relaxed_in": "r²SCAN+rVV10", "starting_structure": "an ordered model of a disordered alloy, made by putting other elements into a structure from the Materials Project or the Crystallography Open Database and relaxing it with the learned potential PET-OMat"}, "ground_state": {"method": "r²SCAN+rVV10", "program": "dft", "energy_above_hull_meV_per_atom": 7, "magnetic_order": "none"}, "notes_on_the_results": {"notes": ["Miller's ratio is the powder's d over the cube of the mean linear susceptibility. The run bounds its own numerical error at 0.11 pm/V in an entry of d.", "The remaining notes are on the crystal's structure and ground state.", "The ground state's band edges weren't searched for again with spin–orbit coupling, so its gap with that may be too wide."]}, "run_times": {"this_property": ["r²SCAN DFPT Raman tensors and χ⁽²⁾ with their ground state (16 atoms, 3×3×3 k-mesh, 6×6×6 k-mesh for the density and further k-points of its own for the field's response): 16 min on 16 vCPUs (AMD EPYC)."]}}